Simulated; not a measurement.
{"formula": "SrNbO3", "space_group": "I4/mcm", "property": "Bader charges", "method": {"name": "r²SCAN, with Bader's analysis of the density", "program": "our DFT code", "known_error": "In our tests on over 100 crystals, our DFT code's and VASP's mean charges of an element differed by 0.01 e in the median, and by about 0.3 e at most, in perchlorates, where our DFT code's match a calculation with all the electrons."}, "notes": ["A Bader charge is not an oxidation state: in a salt it's usually smaller, and in an alloy it also counts how the atoms share the space.", "Our own script averages the atoms' charges, and gives any maximum of the density on a bond between two like atoms of a non-metal or metalloid to those atoms.", "Electrons between the atoms, as in an electride, count as an atom's unless the density has a maximum there.", "The remaining notes are on the crystal's structure and ground state.", "A measured crystal that otherwise matches it is reported with a distortion to a lower symmetry, which the calculated one lacks."], "values": {"mean_charges_e": {"Sr": 1.63, "Nb": 2.48, "O": -1.37}, "mean_basin_volumes_Å3": {"Sr": 16.4, "Nb": 9.8, "O": 13.1}}, "structure": {"cell": {"a": 5.684, "c": 8.108}, "sites": [["Sr", "4b", 0, 0.5, 0.25], ["Nb", "4c", 0, 0, 0], ["O", "4a", 0, 0, 0.25], ["O", "8h", 0.2201, 0.7201, 0]], "relaxed_in": "r²SCAN", "starting_structure": "a calculated one from the Alexandria database"}, "ground_state": {"method": "r²SCAN", "program": "our DFT code", "energy_above_hull_meV_per_atom": 1, "magnetic_order": "none"}, "run_times": {"this_property": ["Our DFT code, r²SCAN single point with Bader charges (10 atoms, 9×9×9 k-mesh, spin-polarised): 19 s on 16 vCPUs (AMD EPYC)."]}}